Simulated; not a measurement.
{"formula": "C12H22Si2", "space_group": "P2_1/c", "property": "refractive index and optical absorption", "method": {"name": "r²SCAN+rVV10 by independent particles, moved to HSE06's gap, without excitons, local fields, phonons or spin–orbit coupling", "program": "dft", "known_error": "In our tests on three crystals of molecules or rare-gas atoms the refractive index was 6 to 9% too high, partly because their relaxed cells are denser than the measured ones."}, "notes": ["The onsets rest on HSE06's gap, which is too narrow in such crystals, and leave out excitons, which lower a real edge and so take back much of that error, or reverse it. In our two tests, that gap lay 0.3 and 0.4 eV above the measured edge of absorption.", "The remaining notes are on the crystal's structure and ground state.", "In a crystal of molecules, the gap in r²SCAN+rVV10 was typically 35 to 45% narrower than by G₀W₀ in our tests."], "structure": {"cell": {"a": 6.4, "b": 10.296, "c": 11.477, "beta": 117.49}, "sites": [["Si", "4e", 0.1043, 0.2214, 0.2288], ["C", "4e", 0.0412, 0.096, 0.0978], ["C", "4e", 0.1647, 0.7519, 0.2511], ["C", "4e", 0.1847, 0.546, 0.4804], ["C", "4e", 0.1961, 0.1231, 0.6811], ["C", "4e", 0.2245, 0.0477, 0.0757], ["C", "4e", 0.3469, 0.1605, 0.3873], ["H", "4e", 0.0608, 0.0884, 0.586], ["H", "4e", 0.1279, 0.6736, 0.6764], ["H", "4e", 0.2223, 0.6647, 0.2197], ["H", "4e", 0.2216, 0.049, 0.7547], ["H", "4e", 0.3104, 0.7133, 0.8424], ["H", "4e", 0.3329, 0.5816, 0.4678], ["H", "4e", 0.3035, 0.0659, 0.4137], ["H", "4e", 0.3611, 0.133, 0.6754], ["H", "4e", 0.4029, 0.083, 0.1352], ["H", "4e", 0.3725, 0.2288, 0.4657], ["H", "4e", 0.5141, 0.1513, 0.3837]], "relaxed_in": "r²SCAN+rVV10", "starting_structure": "a measured one from the Crystallography Open Database"}, "values": {"refractive_index_at_long_wavelengths": 1.66, "electronic_permittivity": 2.75, "refractive_index_at_589_nm": 1.69, "refractive_index_at_589_nm_by_polarisation": {"along b": 1.67, "at 9° from c": 1.67, "nearly perpendicular to the bc plane": 1.72}, "birefringence_at_long_wavelengths": 0.044, "birefringence_at_589_nm": 0.047, "abbe_number": 32, "onset_of_direct_absorption_at_1_per_μm_eV": 5.4, "onset_above_band_gap_eV": 0.07, "onset_of_direct_absorption_at_10_per_μm_eV": 5.41, "direct_absorption_at_589_nm_per_μm": 0, "efficiency_of_an_ideal_solar_cell_0.5_μm_thick_by_direct_absorption_percent": 0.0}, "ground_state": {"method": "r²SCAN+rVV10", "program": "dft", "energy_above_hull_meV_per_atom": 77, "magnetic_order": "none"}, "notes_on_the_results": {"notes": ["Every transition is moved up by 0.78 eV, which makes the least direct gap 5.40 eV, as in HSE06. The band gap in HSE06 is 5.33 eV, and without phonons nothing is absorbed between the two.", "The transition across r²SCAN+rVV10's least direct gap, at Γ, is allowed: its Kane energy 2|p|²/m is 2.06 eV, as a mean over polarisations. That is summed over the 2 transitions within about 0.03 eV of the lowest.", "The polarisations' onsets lie close together: their spread, from where one reaches 1 per μm to where all do, is 0.05 eV.", "Up to 12 eV, the mean ε₂, smoothed by 0.1 eV, has peaks of 3.9 at 5.6 eV, 0.47 at 7.3 eV and 3.2 at 11.0 eV.", "The remaining notes are on the crystal's structure and ground state.", "Its volume ends 6% smaller than in the measured structure from which it began. The calculation leaves out thermal and zero-point expansion."]}, "run_times": {"this_property": ["HSE06 single point with band energies (72 atoms, 12 k-points, bands at 6 k-points): 23 s on 32 vCPUs (Intel Xeon).", "r²SCAN+rVV10 single point with independent-particle optics (72 atoms, 36 k-points, 245 bands, k·p interpolation between the k-points): 65 s on 16 vCPUs (Intel Xeon).", "r²SCAN+rVV10 single point with independent-particle optics (72 atoms, 36 k-points, 1 k-point for the optics, 114 empty bands): 23 s on 16 vCPUs (AMD EPYC).", "Together these used 36 vCPU-minutes."]}}